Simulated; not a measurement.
{"formula": "CrRh2Ir", "space_group": "Ama2", "property": "electric field gradients and quadrupole couplings", "method": {"name": "r²SCAN", "program": "dft", "known_error": "These runs use the DFT code's usual PAW data, as the ground state did."}, "notes": ["The gradients are for atoms at rest. Vzz is the tensor's principal value of largest size. A coupling is the size of eQVzz/h, for the isotope's tabulated quadrupole moment Q (Stone, IAEA, INDC(NDS)-0833, 2021). A site's number counts its element's sites in the structure's order.", "Spin–orbit coupling is left out, which can move the gradients at and beside Ir. In our tests it moved some heavy elements' by next to nothing, and Bi's in Bi₂Se₃ by over half.", "The gradients are those of the magnetic state, whose order, uneven filling of the orbitals or slight distortion can give a site a gradient or an asymmetry that the structure's symmetry forbids. Where it makes a site's atoms differ, the largest is given. An NQR line leaves out the hyperfine field of that order, which would split it.", "The remaining notes are on the crystal's structure and ground state.", "r²SCAN puts the magnetic metals Cr, Fe and Co too low in energy beside many of their compounds, so one that has been made can seem unstable, most of all where that element is among its competing phases.", "r²SCAN can give a metal moments that are too large, or that the real one lacks, and can choose the wrong order."], "caution": "Some of these results are doubtful; see the notes after them.", "values": {"sites": {"Cr": {"Vzz_1e21_V_per_m2": 0.66, "asymmetry": 0.44, "isotope": "53Cr", "quadrupole_coupling_size_MHz": 2.38, "highest_NQR_line_MHz": 1.23}, "Rh1": {"Vzz_1e21_V_per_m2": -1.34, "asymmetry": 0.82}, "Rh2": {"Vzz_1e21_V_per_m2": -1.37, "asymmetry": 0.8}, "Ir": {"Vzz_1e21_V_per_m2": 2.97, "asymmetry": 0.74, "Vzz_axis": "at 79° to its shortest bond (to Cr)", "isotope": "191Ir", "quadrupole_coupling_size_MHz": 58.5, "highest_NQR_line_MHz": 31.8}}}, "structure": {"cell": {"a": 4.299, "b": 9.343, "c": 5.406}, "sites": [["Cr", "4b", 0.25, 0.1663, 0], ["Rh", "4b", 0.25, 0.1684, 0.5002], ["Rh", "4b", 0.25, 0.4159, 0.2516], ["Ir", "4b", 0.25, 0.4157, 0.7475]], "relaxed_in": "r²SCAN", "starting_structure": "a calculated one from the Open Quantum Materials Database"}, "ground_state": {"method": "r²SCAN", "program": "dft", "energy_above_hull_meV_per_atom": 25, "magnetic_order": "antiferromagnetic"}, "notes_on_the_results": {"notes": ["By Löwdin's projections in the DFT code, Ir's d orbitals hold 7.87 electrons, and dxy + dx²−y² − (dxz + dyz)/2 − dz² is −0.02, with z along the axis of Vzz. These counts move charge from anions to cations, so they compare only between sites with like neighbours, and to about 0.03 electron. A positive imbalance makes Vzz more positive, but uneven p orbitals, which aren't counted, often outweigh it.", "The gradient at Ir is less sure than the known error says.", "At Cr, Rh1 and Rh2, a coarser mesh of k-points may change the gradient by up to a quarter, or by 0.04 × 10²¹ V/m² where it is small.", "Where the asymmetry is near 1, Vzz's sign and axis say little.", "The remaining notes are on the crystal's structure and ground state.", "In its magnetic order, a distortion shifts atoms by up to 0.02 Å, which is averaged out in the structure that is given."]}, "run_times": {"this_property": ["r²SCAN single point with electric field gradients (16 atoms, 1,000 k-points, spin-polarised): 3.5 min on 16 vCPUs (Intel Xeon).", "r²SCAN single point with electric field gradients on a coarser k-mesh as a check (16 atoms, 405 k-points, spin-polarised): 56 s on 16 vCPUs (Intel Xeon).", "r²SCAN single point (16 atoms, 405 k-points, spin-polarised): 94 s on 16 vCPUs (AMD EPYC).", "Together these used 96 vCPU-minutes."]}}